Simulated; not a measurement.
{"material": "Ge/Al₀.₃₁₂₅Ga₀.₆₈₇₅P₀.₆₂₅Sb₀.₃₇₅ on Ge(110)", "family": "junctions between semiconductors of different families", "design": {"substrate": "Ge", "face": "110", "first": "Ge", "second": "Al0.3125Ga0.6875P0.625Sb0.375"}, "junction": "Ge/Al₀.₃₁₂₅Ga₀.₆₈₇₅P₀.₆₂₅Sb₀.₃₇₅ on Ge(110)", "substrate": "Ge", "face": "110", "method": "VASP 6.6.1. Each layer is strained to the substrate's lattice and relaxed in r²SCAN+rVV10. Its band edges are HSE06's, plus the shift that spin–orbit coupling gives the valence edge in r²SCAN. A superlattice of the two, relaxed in r²SCAN, lines them up. An alloy's conduction edge is the centre of its lowest unfolded valley. In the second layer, high levels have a lower weight in that centre, which falls to nothing between 1.2 and 1.6 eV above the mean energy of the lower half of the valley's weight. In the second layer, the small cell gives only each valley's mean over its equivalent points, which is split as the same strain splits it in the parent crystals, by their HSE06 runs. A parent with no gap, or with no run under this sign of strain, takes a similar crystal's splitting. An alloy's valence edge comes from the centre of its cell's three top levels, split again by the standard three-band formula, with its parents' calculated splitting under this strain and the cell's own strength of spin–orbit coupling.", "check_against_measurements": {"summary": "Against 14 measured junctions between families, the barrier for holes missed by 0.38 eV on average and by up to 0.75. Ten have germanium or its tin alloy as one side, six of them from one laboratory, and all ten steps came out too large in size. Only two join a III–V to a II–VI, and both came out about 0.2 eV too small. The other two, with silicon and copper chloride, came out 0.6 eV too small, and silicon-rich layers were left out of these rules after that was seen. Ten were measured on (001), where the offset depends on the interface's make-up, and all were calculated on (110). Barriers for electrons missed by 0.34 on average, their changes were no better than predicting none, and the gaps weren't scored.", "properties": {"barrier for holes": {"bar": "missed, with values 0.38 eV off on average against a bar of 0.34, though its error in a change is 0.17 where predicting no change has 0.49", "least_change_taken_as_resolved": "0.65 eV"}}, "failed": {"barrier for electrons": "an error in a change of 0.34 eV, against a bar of 0.17 and 0.33 for predicting no change"}}, "limits": "The atoms are at rest and the interfaces abrupt. Each layer is taken as coherent and uniform, whether or not it could be grown so. This method's gaps are mostly too small, by up to about 0.3 eV in cubic III–V compounds, 0.5 in cubic II–VI ones and 0.9 in ZnO, so it can close a narrow gap that is really open. Real interfaces between families mix and dope each other, which is left out. Against the centre of the top levels in cells of 256 atoms, in r²SCAN without spin–orbit coupling, an alloy's valence edge was mostly within 0.04 eV, but up to 0.12 too low in alloys of very unlike anions, whose highest, partly localised level lay up to 0.18 above it. The small cell also mixes the valleys, so the conduction edge can lie 0.3 eV or more above the cell's lowest level, and is then uncertain by about 0.1. The check against measurements was made without the lower weight of high levels or the parents' splitting of the valleys, so it doesn't test those steps.", "definition": "A barrier is the step in energy that a carrier meets in passing from the first layer into the second, as the mean of the superlattice's two interfaces. For electrons it is the second layer's conduction edge less the first's, and for holes the first layer's valence edge less the second's.", "barriers_eV": {"HSE06": {"electrons": 0.165, "holes": 0.503}, "HSE06 with spin–orbit coupling": {"electrons": 0.165, "holes": 0.479}}, "alignment_as_calculated": "of type I, with both carriers in the first layer, though its smaller barrier is near enough to zero for the method's error to change the type", "first_layer": {"material": "Ge", "cell": "four atoms", "unstrained_a_by_Vegards_law_A": 5.65, "mean_strain_in_plane_percent": 0.0, "strain_along_growth_axis_percent": -0.0, "mean_tensile_stress_in_plane_GPa": -0.1, "mean_bond_lengths_A": {"Ge–Ge": 2.447}, "band_gap_eV": {"HSE06": 0.812, "HSE06 with spin–orbit coupling": 0.716}, "HSE06_valleys_above_conduction_edge_eV": {"L": [-0.0, -0.0, 0.0, 0.0], "Γ": [0.09], "Δ": [0.24, 0.24, 0.24], "X": [0.44, 0.44, 0.44]}, "r2SCAN_splitting_of_top_two_valence_bands_eV": 0.0, "structure_before_relaxing": {"cell_A": [[3.995, 0.0, 0.0], [0.0, 5.65, 0.0], [0.0, 0.0, 3.995]], "symbols": ["Ge", "Ge", "Ge", "Ge"], "positions_A": [[0.0, 0.0, 0.999], [0.0, 1.412, 2.996], [1.998, 2.825, 2.996], [1.998, 4.238, 0.999]]}, "structure_after_relaxing": {"cell_A": [[3.995, 0.0, 0.0], [0.0, 5.65, 0.0], [0.0, 0.0, 3.995]], "symbols": ["Ge", "Ge", "Ge", "Ge"], "positions_A": [[0.0, 0.0, 0.999], [0.0, 1.412, 2.996], [1.998, 2.825, 2.996], [1.998, 4.238, 0.999]]}}, "second_layer": {"material": "Al0.3125Ga0.6875P0.625Sb0.375", "cell": "one special quasirandom structure of 32 atoms", "unstrained_a_by_Vegards_law_A": 5.7, "mean_strain_in_plane_percent": -0.88, "strain_along_growth_axis_percent": 0.42, "mean_tensile_stress_in_plane_GPa": -1.3, "mean_bond_lengths_A": {"Al–P": 2.379, "Al–Sb": 2.612, "Ga–P": 2.39, "Ga–Sb": 2.579}, "band_gap_eV": {"HSE06": 1.48, "HSE06 with spin–orbit coupling": 1.36}, "HSE06_valleys_above_conduction_edge_eV": {"X": [0.09, 0.09, 0.0], "Δ": [0.11, 0.11, 0.03], "L": [0.38, 0.38, 0.24, 0.24], "Γ": [0.52]}, "splitting_of_top_two_valence_bands_from_its_parents_under_this_strain_eV": 0.069, "small_cells_own_highest_level_above_the_valence_edge_eV": 0.09, "structure_before_relaxing": {"cell_A": [[7.99, 0.0, 0.0], [0.0, 11.3, 0.0], [0.0, 0.0, 8.104]], "symbols": ["Al", "P", "Al", "Sb", "Ga", "P", "Al", "P", "Ga", "P", "Ga", "Sb", "Al", "P", "Ga", "Sb", "Ga", "Sb", "Ga", "P", "Ga", "Sb", "Al", "P", "Ga", "P", "Ga", "Sb", "Ga", "P", "Ga", "P"], "positions_A": [[0.0, 0.0, 1.013], [0.0, 1.412, 3.039], [1.998, 2.825, 3.039], [1.998, 4.238, 1.013], [0.0, 0.0, 5.065], [0.0, 1.412, 7.091], [1.998, 2.825, 7.091], [1.998, 4.238, 5.065], [0.0, 5.65, 1.013], [0.0, 7.062, 3.039], [1.998, 8.475, 3.039], [1.998, 9.888, 1.013], [0.0, 5.65, 5.065], [0.0, 7.062, 7.091], [1.998, 8.475, 7.091], [1.998, 9.888, 5.065], [3.995, 0.0, 1.013], [3.995, 1.412, 3.039], [5.993, 2.825, 3.039], [5.993, 4.238, 1.013], [3.995, 0.0, 5.065], [3.995, 1.412, 7.091], [5.993, 2.825, 7.091], [5.993, 4.238, 5.065], [3.995, 5.65, 1.013], [3.995, 7.062, 3.039], [5.993, 8.475, 3.039], [5.993, 9.888, 1.013], [3.995, 5.65, 5.065], [3.995, 7.062, 7.091], [5.993, 8.475, 7.091], [5.993, 9.888, 5.065]]}, "structure_after_relaxing": {"cell_A": [[7.99, 0.0, 0.0], [0.0, 11.3, 0.0], [0.0, 0.0, 8.095]], "symbols": ["Al", "P", "Al", "Sb", "Ga", "P", "Al", "P", "Ga", "P", "Ga", "Sb", "Al", "P", "Ga", "Sb", "Ga", "Sb", "Ga", "P", "Ga", "Sb", "Al", "P", "Ga", "P", "Ga", "Sb", "Ga", "P", "Ga", "P"], "positions_A": [[-0.018, 0.278, 1.012], [-0.069, 1.497, 3.095], [1.838, 2.878, 3.224], [1.98, 4.28, 1.012], [-0.144, 0.073, 5.055], [-0.066, 1.492, 7.021], [1.843, 2.871, 6.896], [1.954, 4.343, 5.061], [-0.123, 5.78, 1.016], [-0.041, 6.977, 3.072], [1.986, 8.212, 3.04], [1.915, 9.805, 1.012], [-0.019, 5.665, 5.056], [-0.043, 6.972, 7.048], [1.984, 8.211, 7.078], [1.966, 9.807, 5.058], [3.979, -0.009, 1.009], [4.021, 1.465, 3.096], [6.095, 3.014, 3.045], [6.05, 4.31, 1.016], [4.18, -0.182, 5.062], [4.03, 1.473, 7.023], [6.119, 3.028, 7.072], [6.029, 4.316, 5.055], [4.156, 5.725, 1.014], [4.049, 6.986, 3.074], [6.024, 8.365, 3.172], [6.049, 9.82, 1.012], [4.015, 5.616, 5.058], [4.05, 6.984, 7.046], [6.025, 8.364, 6.948], [6.072, 9.783, 5.06]]}}, "superlattice_before_relaxing": {"cell_A": [[7.99, 0.0, 0.0], [0.0, 11.3, 0.0], [0.0, 0.0, 32.17]], "symbols": ["Ge", "Ge", "Ge", "Ge", "Ge", "Ge", "Ge", "Ge", "Ge", "Ge", "Ge", "Ge", "Ge", "Ge", "Ge", "Ge", "Ge", "Ge", "Ge", "Ge", "Ge", "Ge", "Ge", "Ge", "Ge", "Ge", "Ge", "Ge", "Ge", "Ge", "Ge", "Ge", "Ge", "Ge", "Ge", "Ge", "Ge", "Ge", "Ge", "Ge", "Ge", "Ge", "Ge", "Ge", "Ge", "Ge", "Ge", "Ge", "Ge", "Ge", "Ge", "Ge", "Ge", "Ge", "Ge", "Ge", "Ge", "Ge", "Ge", "Ge", "Ge", "Ge", "Ge", "Ge", "Al", "P", "Al", "Sb", "Ga", "P", "Al", "P", "Ga", "P", "Ga", "Sb", "Al", "P", "Ga", "Sb", "Ga", "Sb", "Ga", "P", "Ga", "Sb", "Al", "P", "Ga", "P", "Ga", "Sb", "Ga", "P", "Ga", "P", "Al", "P", "Al", "Sb", "Ga", "P", "Al", "P", "Ga", "P", "Ga", "Sb", "Al", "P", "Ga", "Sb", "Ga", "Sb", "Ga", "P", "Ga", "Sb", "Al", "P", "Ga", "P", "Ga", "Sb", "Ga", "P", "Ga", "P"], "positions_A": [[7.99, 0.0, 0.999], [7.99, 1.412, 2.996], [1.998, 2.825, 2.996], [1.998, 4.238, 0.999], [7.99, 0.0, 4.994], [7.99, 1.412, 6.992], [1.998, 2.825, 6.992], [1.998, 4.238, 4.994], [7.99, 0.0, 8.989], [7.99, 1.412, 10.987], [1.998, 2.825, 10.987], [1.998, 4.238, 8.989], [7.99, 0.0, 12.984], [7.99, 1.412, 14.982], [1.998, 2.825, 14.982], [1.998, 4.238, 12.984], [7.99, 5.65, 0.999], [7.99, 7.062, 2.996], [1.998, 8.475, 2.996], [1.998, 9.888, 0.999], [7.99, 5.65, 4.994], [7.99, 7.062, 6.992], [1.998, 8.475, 6.992], [1.998, 9.888, 4.994], [7.99, 5.65, 8.989], [7.99, 7.062, 10.987], [1.998, 8.475, 10.987], [1.998, 9.888, 8.989], [7.99, 5.65, 12.984], [7.99, 7.062, 14.982], [1.998, 8.475, 14.982], [1.998, 9.888, 12.984], [3.995, 0.0, 0.999], [3.995, 1.412, 2.996], [5.993, 2.825, 2.996], [5.993, 4.238, 0.999], [3.995, 0.0, 4.994], [3.995, 1.412, 6.992], [5.993, 2.825, 6.992], [5.993, 4.238, 4.994], [3.995, 0.0, 8.989], [3.995, 1.412, 10.987], [5.993, 2.825, 10.987], [5.993, 4.238, 8.989], [3.995, 0.0, 12.984], [3.995, 1.412, 14.982], [5.993, 2.825, 14.982], [5.993, 4.238, 12.984], [3.995, 5.65, 0.999], [3.995, 7.062, 2.996], [5.993, 8.475, 2.996], [5.993, 9.888, 0.999], [3.995, 5.65, 4.994], [3.995, 7.062, 6.992], [5.993, 8.475, 6.992], [5.993, 9.888, 4.994], [3.995, 5.65, 8.989], [3.995, 7.062, 10.987], [5.993, 8.475, 10.987], [5.993, 9.888, 8.989], [3.995, 5.65, 12.984], [3.995, 7.062, 14.982], [5.993, 8.475, 14.982], [5.993, 9.888, 12.984], [7.972, 0.278, 16.993], [7.922, 1.497, 19.076], [1.838, 2.878, 19.205], [1.98, 4.28, 16.993], [7.846, 0.073, 21.035], [7.924, 1.492, 23.001], [1.843, 2.871, 22.876], [1.954, 4.343, 21.042], [7.867, 5.78, 16.996], [7.949, 6.977, 19.052], [1.986, 8.212, 19.021], [1.915, 9.805, 16.993], [7.971, 5.665, 21.037], [7.947, 6.972, 23.028], [1.984, 8.211, 23.059], [1.966, 9.807, 21.039], [3.979, 11.291, 16.989], [4.021, 1.465, 19.076], [6.095, 3.014, 19.025], [6.05, 4.31, 16.997], [4.18, 11.118, 21.043], [4.03, 1.473, 23.004], [6.119, 3.028, 23.053], [6.029, 4.316, 21.036], [4.156, 5.725, 16.995], [4.049, 6.986, 19.054], [6.024, 8.365, 19.152], [6.049, 9.82, 16.992], [4.015, 5.616, 21.039], [4.05, 6.984, 23.026], [6.025, 8.364, 22.928], [6.072, 9.783, 21.041], [7.972, 0.278, 25.088], [7.922, 1.497, 27.171], [1.838, 2.878, 27.3], [1.98, 4.28, 25.087], [7.846, 0.073, 29.13], [7.924, 1.492, 31.096], [1.843, 2.871, 30.971], [1.954, 4.343, 29.137], [7.867, 5.78, 25.091], [7.949, 6.977, 27.147], [1.986, 8.212, 27.115], [1.915, 9.805, 25.088], [7.971, 5.665, 29.132], [7.947, 6.972, 31.123], [1.984, 8.211, 31.154], [1.966, 9.807, 29.134], [3.979, 11.291, 25.084], [4.021, 1.465, 27.171], [6.095, 3.014, 27.12], [6.05, 4.31, 25.091], [4.18, 11.118, 29.138], [4.03, 1.473, 31.099], [6.119, 3.028, 31.148], [6.029, 4.316, 29.131], [4.156, 5.725, 25.09], [4.049, 6.986, 27.149], [6.024, 8.365, 27.247], [6.049, 9.82, 25.087], [4.015, 5.616, 29.134], [4.05, 6.984, 31.121], [6.025, 8.364, 31.023], [6.072, 9.783, 29.136]]}, "superlattice_after_relaxing": {"cell_A": [[7.99, 0.0, 0.0], [0.0, 11.3, 0.0], [0.0, 0.0, 32.17]], "symbols": ["Ge", "Ge", "Ge", "Ge", "Ge", "Ge", "Ge", "Ge", "Ge", "Ge", "Ge", "Ge", "Ge", "Ge", "Ge", "Ge", "Ge", "Ge", "Ge", "Ge", "Ge", "Ge", "Ge", "Ge", "Ge", "Ge", "Ge", "Ge", "Ge", "Ge", "Ge", "Ge", "Ge", "Ge", "Ge", "Ge", "Ge", "Ge", "Ge", "Ge", "Ge", "Ge", "Ge", "Ge", "Ge", "Ge", "Ge", "Ge", "Ge", "Ge", "Ge", "Ge", "Ge", "Ge", "Ge", "Ge", "Ge", "Ge", "Ge", "Ge", "Ge", "Ge", "Ge", "Ge", "Al", "P", "Al", "Sb", "Ga", "P", "Al", "P", "Ga", "P", "Ga", "Sb", "Al", "P", "Ga", "Sb", "Ga", "Sb", "Ga", "P", "Ga", "Sb", "Al", "P", "Ga", "P", "Ga", "Sb", "Ga", "P", "Ga", "P", "Al", "P", "Al", "Sb", "Ga", "P", "Al", "P", "Ga", "P", "Ga", "Sb", "Al", "P", "Ga", "Sb", "Ga", "Sb", "Ga", "P", "Ga", "Sb", "Al", "P", "Ga", "P", "Ga", "Sb", "Ga", "P", "Ga", "P"], "positions_A": [[7.982, 0.039, 0.898], [7.991, 1.495, 2.902], [1.997, 2.919, 2.931], [1.967, 4.279, 0.896], [7.987, 0.085, 4.928], [7.986, 1.499, 6.943], [1.997, 2.908, 6.954], [1.997, 4.304, 4.947], [7.989, 0.082, 8.952], [7.996, 1.481, 10.974], [2.0, 2.9, 10.938], [1.994, 4.323, 8.949], [7.984, 0.098, 13.009], [7.982, 1.483, 15.052], [2.0, 2.843, 14.851], [2.005, 4.324, 12.921], [7.98, 5.714, 1.0], [7.99, 7.152, 2.978], [1.98, 8.567, 3.016], [1.976, 9.863, 0.965], [7.984, 5.706, 4.949], [7.984, 7.129, 6.946], [1.991, 8.544, 6.97], [1.998, 9.976, 4.997], [7.989, 5.736, 8.959], [7.994, 7.146, 10.96], [1.995, 8.571, 10.959], [1.994, 9.964, 8.956], [7.989, 5.709, 12.942], [7.966, 7.06, 14.965], [1.992, 8.422, 14.838], [2.003, 9.981, 12.958], [3.987, -0.063, 1.113], [3.986, 1.486, 2.994], [5.986, 2.904, 2.935], [6.017, 4.282, 0.91], [3.993, 0.091, 4.993], [3.995, 1.5, 6.978], [5.989, 2.914, 6.976], [5.984, 4.299, 4.953], [3.995, 0.07, 8.952], [3.992, 1.483, 10.937], [5.992, 2.887, 10.988], [5.994, 4.319, 8.988], [4.008, 0.102, 12.941], [4.019, 1.49, 14.946], [6.005, 2.938, 15.02], [5.989, 4.322, 12.984], [4.001, 5.674, 0.914], [3.986, 7.151, 2.904], [6.001, 8.556, 2.971], [5.999, 9.877, 0.924], [3.993, 5.726, 4.916], [3.995, 7.134, 6.935], [5.993, 8.55, 6.947], [5.986, 9.972, 4.96], [3.995, 5.735, 8.958], [3.993, 7.152, 10.966], [5.997, 8.558, 10.941], [5.995, 9.962, 8.943], [4.0, 5.732, 12.971], [4.027, 7.062, 15.029], [6.005, 8.474, 14.82], [5.994, 9.988, 12.921], [7.992, 0.21, 17.167], [7.917, 1.429, 19.209], [1.844, 2.785, 19.263], [1.99, 4.23, 17.067], [7.844, -0.011, 21.122], [7.927, 1.417, 23.061], [1.843, 2.792, 22.913], [1.955, 4.271, 21.084], [7.859, 5.725, 17.011], [7.948, 6.89, 19.09], [1.998, 8.111, 19.018], [1.965, 9.794, 17.036], [7.973, 5.597, 21.086], [7.952, 6.907, 23.069], [1.987, 8.147, 23.081], [1.963, 9.726, 21.038], [3.989, 11.356, 16.866], [4.026, 1.386, 19.07], [6.092, 2.94, 19.078], [6.03, 4.237, 17.05], [4.181, 11.037, 21.043], [4.029, 1.388, 23.018], [6.118, 2.945, 23.077], [6.032, 4.248, 21.079], [4.156, 5.689, 17.085], [4.052, 6.894, 19.151], [6.013, 8.275, 19.187], [6.02, 9.814, 17.065], [4.017, 5.539, 21.117], [4.049, 6.917, 23.079], [6.023, 8.291, 22.974], [6.072, 9.701, 21.078], [7.977, 0.207, 25.128], [7.921, 1.436, 27.184], [1.836, 2.809, 27.342], [1.984, 4.198, 25.123], [7.858, -0.021, 29.105], [7.954, 1.368, 31.057], [1.832, 2.843, 31.071], [1.947, 4.266, 29.185], [7.872, 5.699, 25.121], [7.949, 6.898, 27.176], [1.987, 8.124, 27.138], [1.916, 9.736, 25.118], [7.978, 5.613, 29.175], [7.973, 6.976, 31.164], [1.99, 8.27, 31.293], [1.961, 9.717, 29.152], [3.978, 11.227, 25.123], [4.026, 1.403, 27.222], [6.098, 2.956, 27.113], [6.048, 4.238, 25.094], [4.176, 11.019, 29.171], [4.006, 1.383, 31.136], [6.135, 2.886, 31.059], [6.034, 4.252, 29.112], [4.154, 5.647, 25.118], [4.051, 6.907, 27.164], [6.024, 8.285, 27.284], [6.05, 9.754, 25.131], [4.005, 5.551, 29.144], [4.013, 6.976, 31.097], [6.008, 8.376, 31.164], [6.076, 9.694, 29.178]]}, "run_times": ["r²SCAN+rVV10 relaxation of a strained layer in VASP, 2 runs (4 to 32 atoms): 65 to 1,656 s each on 16 vCPUs (Intel Xeon).", "r²SCAN and HSE06 levels of a strained layer in VASP, 2 runs (4 to 32 atoms): 246 to 1,594 s each on 16 vCPUs (Intel Xeon).", "r²SCAN levels of a strained layer, without and with spin–orbit coupling, in VASP, 2 runs (4 to 32 atoms): 62 to 550 s each on 16 vCPUs (Intel Xeon).", "r²SCAN relaxation of the superlattice in VASP (128 atoms): 3,182 s on 60 vCPUs (AMD EPYC)."]}